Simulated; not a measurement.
{"formula": "Ba3LaS4", "space_group": "P2/c", "property": "shifts of the vibrations at Γ with pressure", "method": {"name": "harmonic modes at Γ, from force constants by displacements in r²SCAN+rVV10, in cells with 2% less and more volume, with the shape and atoms relaxed", "program": "The DFT code, with our own scripts for the modes and their slopes", "known_error": "In our only test on a metal, Sb, the slope was nearly twice the measured one, while in 14 insulators without moments, half of 62 measured slopes, all under 10 cm⁻¹ per GPa, were met within 0.4."}, "notes": ["A Grüneisen parameter is −d ln ν/d ln V, and a slope is that times the frequency over the bulk modulus, both at zero pressure and 0 K.", "In our tests, two codes' Grüneisen parameters differed by up to 0.15 for lines above 170 cm⁻¹, and mostly by up to 0.4 for those from 90 to 150, and none under 90 was compared. For a line near 90 cm⁻¹ that pressure softens fast, they were −5.9 and −4.4.", "In our tests on 20 non-magnetic metals in r²SCAN, 1.5 times the k-points along each axis changed the highest line's Grüneisen parameter by 3% or less in 18, and by 10 and 14% in the other two.", "The cell's angles change too, so the axes' changes needn't add up to the volume's.", "The k-points can move a metal's low modes far: in our tests a denser mesh raised one by half in one metal, and made a large imaginary one real in another."], "caution": "Some of these results are doubtful; see the notes after them.", "values": {"highest_mode_slope_cm-1_per_GPa": 5.4, "highest_mode_gruneisen_parameter": 1.23, "least_gruneisen_parameter_of_modes_from_50_cm-1": 0.1, "modes": [{"frequency_cm-1": 70, "symmetry": "Bg", "allowed_in": "Raman", "gruneisen_parameter": 0.2, "slope_cm-1_per_GPa": 0.3, "kinetic_energy_and_motion": "Ba 85%"}, {"frequency_cm-1": 71, "symmetry": "Bg", "allowed_in": "Raman", "gruneisen_parameter": 0.1, "slope_cm-1_per_GPa": 0.1, "kinetic_energy_and_motion": "Ba 81%"}, {"frequency_cm-1": 71, "symmetry": "Bu", "allowed_in": "infrared", "gruneisen_parameter": 0.3, "slope_cm-1_per_GPa": 0.4, "kinetic_energy_and_motion": "Ba 84%"}, {"frequency_cm-1": 71, "symmetry": "Ag", "allowed_in": "Raman", "gruneisen_parameter": 0.1, "slope_cm-1_per_GPa": 0.1, "kinetic_energy_and_motion": "Ba 82%"}, {"frequency_cm-1": 80, "symmetry": "Bu", "allowed_in": "infrared", "gruneisen_parameter": 1.7, "slope_cm-1_per_GPa": 2.4, "kinetic_energy_and_motion": "Ba 73%, La 24%"}, {"frequency_cm-1": 81, "symmetry": "Bg", "allowed_in": "Raman", "gruneisen_parameter": 1.5, "slope_cm-1_per_GPa": 2.2, "kinetic_energy_and_motion": "Ba 66%, La 30%"}, {"frequency_cm-1": 82, "symmetry": "Au", "allowed_in": "infrared", "gruneisen_parameter": 1.9, "slope_cm-1_per_GPa": 2.8, "kinetic_energy_and_motion": "Ba 89%"}, {"frequency_cm-1": 84, "symmetry": "Ag", "allowed_in": "Raman", "gruneisen_parameter": 1.5, "slope_cm-1_per_GPa": 2.4, "kinetic_energy_and_motion": "Ba 86%"}, {"frequency_cm-1": 89, "symmetry": "Bu", "allowed_in": "infrared", "gruneisen_parameter": 1.7, "slope_cm-1_per_GPa": 2.8, "kinetic_energy_and_motion": "Ba 72%, La 25%"}, {"frequency_cm-1": 90, "symmetry": "Bg", "allowed_in": "Raman", "gruneisen_parameter": 1.9, "slope_cm-1_per_GPa": 3.0, "kinetic_energy_and_motion": "Ba 82%, La 16%"}, {"frequency_cm-1": 92, "symmetry": "Bg", "allowed_in": "Raman", "gruneisen_parameter": 0.6, "slope_cm-1_per_GPa": 0.9, "kinetic_energy_and_motion": "Ba 52%, La 41%"}, {"frequency_cm-1": 93, "symmetry": "Au", "allowed_in": "infrared", "gruneisen_parameter": 0.5, "slope_cm-1_per_GPa": 0.9, "kinetic_energy_and_motion": "Ba 57%, La 35%"}, {"frequency_cm-1": 93, "symmetry": "Bu", "allowed_in": "infrared", "gruneisen_parameter": 0.6, "slope_cm-1_per_GPa": 0.9, "kinetic_energy_and_motion": "Ba 54%, La 38%"}, {"frequency_cm-1": 93, "symmetry": "Ag", "allowed_in": "Raman", "gruneisen_parameter": 0.7, "slope_cm-1_per_GPa": 1.2, "kinetic_energy_and_motion": "Ba 48%, La 46%"}, {"frequency_cm-1": 99, "symmetry": "Bg", "allowed_in": "Raman", "gruneisen_parameter": 1.3, "slope_cm-1_per_GPa": 2.3, "kinetic_energy_and_motion": "Ba 92%"}, {"frequency_cm-1": 103, "symmetry": "Bu", "allowed_in": "infrared", "gruneisen_parameter": 1.8, "slope_cm-1_per_GPa": 3.3, "kinetic_energy_and_motion": "Ba 85%"}, {"frequency_cm-1": 111, "symmetry": "Bg", "allowed_in": "Raman", "gruneisen_parameter": 1.2, "slope_cm-1_per_GPa": 2.5, "kinetic_energy_and_motion": "La 50%, Ba 48%"}, {"frequency_cm-1": 116, "symmetry": "Au", "allowed_in": "infrared", "gruneisen_parameter": 1.6, "slope_cm-1_per_GPa": 3.3, "kinetic_energy_and_motion": "Ba 77%, La 20%"}, {"frequency_cm-1": 116, "symmetry": "Ag", "allowed_in": "Raman", "gruneisen_parameter": 1.5, "slope_cm-1_per_GPa": 3.2, "kinetic_energy_and_motion": "Ba 69%, La 28%"}, {"frequency_cm-1": 134, "symmetry": "Bu", "allowed_in": "infrared", "gruneisen_parameter": 1.5, "slope_cm-1_per_GPa": 3.7, "kinetic_energy_and_motion": "Ba 76%, La 17%"}, {"frequency_cm-1": 137, "symmetry": "Bg", "allowed_in": "Raman", "gruneisen_parameter": 1.3, "slope_cm-1_per_GPa": 3.2, "kinetic_energy_and_motion": "Ba 66%, La 31%"}, {"frequency_cm-1": 173, "symmetry": "Bg", "allowed_in": "Raman", "gruneisen_parameter": 2.1, "slope_cm-1_per_GPa": 6.6, "kinetic_energy_and_motion": "S 92%; stretches La–S and Ba–S"}, {"frequency_cm-1": 173, "symmetry": "Bu", "allowed_in": "infrared", "gruneisen_parameter": 2.1, "slope_cm-1_per_GPa": 6.6, "kinetic_energy_and_motion": "S 89%; stretches La–S and Ba–S"}, {"frequency_cm-1": 176, "symmetry": "Au", "allowed_in": "infrared", "gruneisen_parameter": 2.15, "slope_cm-1_per_GPa": 6.9, "kinetic_energy_and_motion": "S 85%; stretches La–S and Ba–S"}, {"frequency_cm-1": 179, "symmetry": "Ag", "allowed_in": "Raman", "gruneisen_parameter": 2.01, "slope_cm-1_per_GPa": 6.5, "kinetic_energy_and_motion": "S 91%; stretches La–S and Ba–S"}, {"frequency_cm-1": 182, "symmetry": "Bg", "allowed_in": "Raman", "gruneisen_parameter": 1.85, "slope_cm-1_per_GPa": 6.1, "kinetic_energy_and_motion": "S 95%; stretches La–S and Ba–S"}, {"frequency_cm-1": 183, "symmetry": "Bu", "allowed_in": "infrared", "gruneisen_parameter": 1.99, "slope_cm-1_per_GPa": 6.6, "kinetic_energy_and_motion": "S 85%; stretches La–S and Ba–S"}, {"frequency_cm-1": 185, "symmetry": "Bu", "allowed_in": "infrared", "gruneisen_parameter": 1.81, "slope_cm-1_per_GPa": 6.1, "kinetic_energy_and_motion": "S 88%; stretches La–S and Ba–S"}, {"frequency_cm-1": 190, "symmetry": "Ag", "allowed_in": "Raman", "gruneisen_parameter": 1.71, "slope_cm-1_per_GPa": 5.9, "kinetic_energy_and_motion": "S 100%"}, {"frequency_cm-1": 190, "symmetry": "Bg", "allowed_in": "Raman", "gruneisen_parameter": 1.73, "slope_cm-1_per_GPa": 6.0, "kinetic_energy_and_motion": "S 93%"}, {"frequency_cm-1": 191, "symmetry": "Au", "allowed_in": "infrared", "gruneisen_parameter": 1.72, "slope_cm-1_per_GPa": 6.0, "kinetic_energy_and_motion": "S 99%"}, {"frequency_cm-1": 206, "symmetry": "Bu", "allowed_in": "infrared", "gruneisen_parameter": 1.67, "slope_cm-1_per_GPa": 6.3, "kinetic_energy_and_motion": "S 96%; stretches Ba–S"}, {"frequency_cm-1": 207, "symmetry": "Bg", "allowed_in": "Raman", "gruneisen_parameter": 1.67, "slope_cm-1_per_GPa": 6.3, "kinetic_energy_and_motion": "S 96%; stretches Ba–S"}, {"frequency_cm-1": 209, "symmetry": "Bu", "allowed_in": "infrared", "gruneisen_parameter": 1.75, "slope_cm-1_per_GPa": 6.6, "kinetic_energy_and_motion": "S 84%, Ba 15%; stretches Ba–S"}, {"frequency_cm-1": 210, "symmetry": "Bg", "allowed_in": "Raman", "gruneisen_parameter": 1.64, "slope_cm-1_per_GPa": 6.3, "kinetic_energy_and_motion": "S 90%; stretches Ba–S"}, {"frequency_cm-1": 212, "symmetry": "Ag", "allowed_in": "Raman", "gruneisen_parameter": 1.72, "slope_cm-1_per_GPa": 6.6, "kinetic_energy_and_motion": "S 87%; stretches Ba–S"}, {"frequency_cm-1": 214, "symmetry": "Au", "allowed_in": "infrared", "gruneisen_parameter": 1.67, "slope_cm-1_per_GPa": 6.5, "kinetic_energy_and_motion": "S 88%; stretches Ba–S"}, {"frequency_cm-1": 214, "symmetry": "Ag", "allowed_in": "Raman", "gruneisen_parameter": 1.48, "slope_cm-1_per_GPa": 5.8, "kinetic_energy_and_motion": "S 100%; stretches Ba–S"}, {"frequency_cm-1": 215, "symmetry": "Bg", "allowed_in": "Raman", "gruneisen_parameter": 1.64, "slope_cm-1_per_GPa": 6.4, "kinetic_energy_and_motion": "S 91%; stretches Ba–S"}, {"frequency_cm-1": 216, "symmetry": "Au", "allowed_in": "infrared", "gruneisen_parameter": 1.48, "slope_cm-1_per_GPa": 5.8, "kinetic_energy_and_motion": "S 100%; stretches Ba–S"}, {"frequency_cm-1": 218, "symmetry": "Bu", "allowed_in": "infrared", "gruneisen_parameter": 1.59, "slope_cm-1_per_GPa": 6.3, "kinetic_energy_and_motion": "S 89%; stretches Ba–S"}, {"frequency_cm-1": 224, "symmetry": "Ag", "allowed_in": "Raman", "gruneisen_parameter": 1.39, "slope_cm-1_per_GPa": 5.7, "kinetic_energy_and_motion": "S 100%; stretches Ba–S"}, {"frequency_cm-1": 224, "symmetry": "Au", "allowed_in": "infrared", "gruneisen_parameter": 1.4, "slope_cm-1_per_GPa": 5.7, "kinetic_energy_and_motion": "S 98%; stretches Ba–S"}, {"frequency_cm-1": 240, "symmetry": "Au", "allowed_in": "infrared", "gruneisen_parameter": 1.22, "slope_cm-1_per_GPa": 5.3, "kinetic_energy_and_motion": "S 100%; stretches Ba–S"}, {"frequency_cm-1": 241, "symmetry": "Ag", "allowed_in": "Raman", "gruneisen_parameter": 1.23, "slope_cm-1_per_GPa": 5.4, "kinetic_energy_and_motion": "S 100%; stretches Ba–S"}], "bulk_modulus_GPa": 55, "percent_change_of_axes_for_1_percent_of_volume": {"a": 0.33, "b": 0.34, "c": 0.33}}, "structure": {"cell": {"a": 7.665, "b": 8.827, "c": 7.601, "beta": 109.54}, "sites": [["Ba", "2e", 0, 0.1236, 0.25], ["Ba", "2e", 0, 0.6241, 0.25], ["Ba", "2f", 0.5, 0.376, 0.25], ["La", "2f", 0.5, 0.8767, 0.25], ["S", "4g", 0.2599, 0.361, 0.5128], ["S", "4g", 0.271, 0.1153, 0.9983]], "relaxed_in": "r²SCAN+rVV10", "starting_structure": "a calculated one from the Alexandria database"}, "ground_state": {"method": "r²SCAN+rVV10", "program": "dft", "energy_above_hull_meV_per_atom": 30, "magnetic_order": "none"}, "notes_on_the_results": {"notes": ["If it's really a metal, free electrons largely hide the infrared lines.", "A separate calculation of its harmonic spectrum, by frozen waves, found no imaginary mode at its own wavevectors."]}, "run_times": {"this_property": ["r²SCAN+rVV10 relaxation in a fixed cell, 7 runs (16 atoms, 192 k-points): from 13 s (1 step) to 46 s (3 steps) on 16 vCPUs, summing to 3.6 min.", "r²SCAN+rVV10 finite-difference Γ-point phonons with their ground state, 3 runs (16 atoms, 192 k-points): 23 to 27 min each on 16 vCPUs (Intel Xeon), summing to 74 min.", "Together these used 21 vCPU-hours."]}}